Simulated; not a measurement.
{"material": "Ir(111) on Ta-ended TaN(0001) (ε-TaN structure)", "family": "metal films on ceramics with which they would react", "design": {"metal": "Ir(111)", "substrate": "epsilon-TaN(0001):Ta"}, "interface": "Ir(111) on Ta-ended TaN(0001) (ε-TaN structure)", "metal_structure": "fcc", "model": "A clean film on a clean face, at 0 K. It is strained to a common cell with at least six of its atoms to a layer, and never to a smaller one or a multiple of that, even where the two lattices match, so it usually meets the face at many different sites. The work of adhesion is the work to part them, or twice the metal's surface energy if that is less. The contact angle follows from it by the Young–Dupré equation.", "method": "r²SCAN+rVV10 with PAW at 450 eV, in the DFT code. The learned potential PET-MAD searched for the face's reconstruction and the film's placing, and DFT relaxed the lowest that it found, with the ceramic's lower half held and the film's outer layers rigid. There is no dipole correction. Each material's crystal and surface energy, and an insulator's band edges, were calculated once beforehand, and aren't among this design's timed runs.", "check_against_measurements": {"summary": "This method failed its check. On 45 pairs that would react, changes in the work of adhesion were 1.3 J/m² from those of liquid drops, mostly read at second hand, where 0.45 was allowed and predicting none gives 0.94. Under half of the large changes had the right sign. The drops' works were divided by 0.78, for temperature. A real drop lies on the products of its reaction, while this film lies on the unreacted crystal. The angle was not scored, and the height and any barrier are unchecked.", "properties": {}}, "warnings": ["This face's ending names its highest atoms, or an ionic crystal's highest cation, which needn't make up its whole outer plane."], "caution": "Some of these results are doubtful; see the notes after them.", "work_of_adhesion_J_per_m2": 5.81, "work_to_part_J_per_m2": 6.74, "work_to_part_before_sides_relax_J_per_m2": 8.55, "work_to_part_by_PET_MAD_J_per_m2": 6.25, "given_back_as_sides_relax_J_per_m2": {"film": 1.72, "ceramic": 0.09}, "contact_angle_degrees": 0, "metal_surface_energy_J_per_m2": 2.91, "ceramic_surface_energy_mean_of_both_faces_J_per_m2": 3.96, "first_layer_above_highest_ceramic_atom_angstrom": 1.92, "first_layer_to_nearest_ceramic_atom": {"Ir–Ta": {"least_angstrom": 2.48, "mean_angstrom": 2.58, "film_atoms": 22, "film_atoms_near_the_least": 22, "near_means_within_angstrom": 0.35}, "Ir–N": {"least_angstrom": 3.17, "mean_angstrom": 3.59, "film_atoms": 22, "film_atoms_near_the_least": 5, "near_means_within_angstrom": 0.35}}, "in_the_top_angstrom_of_a_cell_of_the_bare_face": "2 Ta", "area_angstrom2": 139.9, "film_principal_strains": [0.051, -0.0495], "angle_as_laid_between_film_shortest_in_plane_bond_and_face_shortest_repeat_degrees": 0.0, "k_mesh": [5, 1, 1], "crystals": ["TaN is indexed in P-62m, with a = 5.189 Å, c = 2.904 Å, as DFT relaxed it. It started from the Crystallography Open Database's entry 2106407, which PET-MAD relaxed first."], "structure_relaxed_by_PET_MAD": {"cell_angstrom": [[5.189, 0.0, 0.0], [0.0, 26.963, 0.0], [0.0, 0.0, 26.984]], "elements": ["Ta", "Ta", "Ta", "Ta", "Ta", "Ta", "N", "N", "N", "N", "N", "N", "N", "N", "N", "N", "N", "N", "N", "N", "N", "N", "N", "N", "Ta", "Ta", "Ta", "Ta", "Ta", "Ta", "Ta", "Ta", "Ta", "Ta", "Ta", "Ta", "Ta", "Ta", "Ta", "Ta", "Ta", "Ta", "N", "N", "N", "N", "N", "N", "N", "N", "N", "N", "N", "N", "N", "N", "N", "N", "N", "N", "Ta", "Ta", "Ta", "Ta", "Ta", "Ta", "Ta", "Ta", "Ta", "Ta", "Ta", "Ta", "Ta", "Ta", "Ta", "Ta", "Ta", "Ta", "N", "N", "N", "N", "N", "N", "N", "N", "N", "N", "N", "N", "N", "N", "N", "N", "N", "N", "Ta", "Ta", "Ta", "Ta", "Ta", "Ta", "Ta", "Ta", "Ta", "Ta", "Ta", "Ta", "Ir", "Ir", "Ir", "Ir", "Ir", "Ir", "Ir", "Ir", "Ir", "Ir", "Ir", "Ir", "Ir", "Ir", "Ir", "Ir", "Ir", "Ir", "Ir", "Ir", "Ir", "Ir", "Ir", "Ir", "Ir", "Ir", "Ir", "Ir", "Ir", "Ir", "Ir", "Ir", "Ir", "Ir", "Ir", "Ir", "Ir", "Ir", "Ir", "Ir", "Ir", "Ir", "Ir", "Ir", "Ir", "Ir", "Ir", "Ir", "Ir", "Ir", "Ir", "Ir", "Ir", "Ir", "Ir", "Ir", "Ir", "Ir", "Ir", "Ir", "Ir", "Ir", "Ir", "Ir", "Ir", "Ir", "Ir", "Ir", "Ir", "Ir", "Ir", "Ir", "Ir", "Ir", "Ir", "Ir", "Ir", "Ir", "Ir", "Ir", "Ir", "Ir", "Ir", "Ir", "Ir", "Ir", "Ir", "Ir"], "positions_angstrom": [[5.189, 26.963, 5.5], [2.594, 4.494, 5.5], [5.189, 8.987, 5.5], [2.594, 13.481, 5.5], [5.189, 17.975, 5.5], [2.594, 22.469, 5.5], [1.933, -0.0, 5.515], [4.527, 4.494, 5.515], [1.933, 8.987, 5.515], [4.527, 13.481, 5.515], [1.933, 17.975, 5.515], [4.527, 22.469, 5.515], [1.628, 2.819, 5.515], [4.222, 7.313, 5.515], [1.628, 11.807, 5.515], [4.222, 16.301, 5.515], [1.628, 20.794, 5.515], [4.222, 25.288, 5.515], [4.222, 1.674, 5.515], [1.628, 6.168, 5.515], [4.222, 10.662, 5.515], [1.628, 15.155, 5.515], [4.222, 19.649, 5.515], [1.628, 24.143, 5.515], [5.189, 2.996, 6.701], [2.594, 7.49, 6.701], [5.189, 11.983, 6.701], [2.594, 16.477, 6.701], [5.189, 20.971, 6.701], [2.594, 25.465, 6.701], [2.594, 1.498, 6.701], [5.189, 5.992, 6.701], [2.594, 10.486, 6.701], [5.189, 14.979, 6.701], [2.594, 19.473, 6.701], [5.189, 23.967, 6.701], [0.0, 0.0, 8.281], [2.594, 4.494, 8.281], [0.0, 8.988, 8.281], [2.594, 13.481, 8.281], [0.0, 17.975, 8.281], [2.594, 22.469, 8.281], [2.038, 0.0, 8.281], [4.632, 4.494, 8.281], [2.038, 8.988, 8.281], [4.632, 13.481, 8.281], [2.038, 17.975, 8.281], [4.632, 22.469, 8.281], [1.576, 2.729, 8.281], [4.17, 7.223, 8.281], [1.576, 11.717, 8.281], [4.17, 16.21, 8.281], [1.576, 20.704, 8.281], [4.17, 25.198, 8.281], [4.17, 1.765, 8.281], [1.576, 6.259, 8.281], [4.17, 10.752, 8.281], [1.576, 15.246, 8.281], [4.17, 19.74, 8.281], [1.576, 24.234, 8.281], [-0.033, 2.98, 9.714], [2.565, 7.47, 9.738], [-0.009, 11.979, 9.746], [2.606, 16.492, 9.746], [0.029, 20.989, 9.73], [2.614, 25.473, 9.706], [2.574, 1.486, 9.712], [-0.03, 5.97, 9.73], [2.581, 10.474, 9.743], [0.005, 14.99, 9.745], [2.615, 19.496, 9.738], [0.024, 23.981, 9.706], [5.187, 26.971, 11.212], [2.528, 4.421, 11.308], [5.137, 8.935, 11.327], [2.586, 13.479, 11.319], [5.225, 18.019, 11.325], [2.67, 22.522, 11.303], [2.016, 26.945, 11.176], [4.564, 4.428, 11.185], [1.99, 8.946, 11.218], [4.631, 13.491, 11.217], [2.078, 18.031, 11.211], [4.698, 22.522, 11.158], [1.498, 2.684, 11.141], [4.105, 7.166, 11.202], [1.557, 11.703, 11.218], [4.194, 16.25, 11.228], [1.632, 20.768, 11.222], [4.227, 25.221, 11.158], [4.113, 1.716, 11.165], [1.51, 6.196, 11.206], [4.15, 10.727, 11.223], [1.597, 15.273, 11.219], [4.229, 19.797, 11.201], [1.634, 24.251, 11.129], [-0.085, 2.84, 12.647], [2.496, 7.374, 12.68], [-0.037, 11.972, 12.692], [2.61, 16.566, 12.693], [0.064, 21.13, 12.67], [2.668, 25.473, 12.603], [2.492, 1.459, 12.634], [5.061, 5.863, 12.642], [2.544, 10.421, 12.667], [5.217, 14.999, 12.673], [2.701, 19.573, 12.671], [5.322, 24.061, 12.623], [2.909, 22.819, 13.838], [5.564, 23.059, 14.947], [4.19, 25.296, 14.744], [3.653, 27.837, 14.824], [6.741, 25.756, 14.822], [6.155, 28.477, 14.77], [4.884, 31.005, 14.859], [3.641, 33.306, 14.855], [7.509, 31.119, 13.825], [6.252, 33.288, 14.892], [5.0, 35.697, 13.884], [3.808, 38.03, 14.883], [7.574, 35.729, 14.866], [6.402, 38.082, 14.875], [5.14, 40.466, 14.88], [3.976, 42.861, 14.868], [7.745, 40.414, 13.882], [6.545, 42.781, 14.886], [5.329, 45.169, 13.883], [4.108, 20.57, 14.907], [7.919, 45.21, 14.905], [6.736, 20.663, 14.836], [2.872, 21.685, 17.0], [5.466, 21.563, 17.143], [4.272, 24.004, 17.07], [3.042, 26.399, 17.049], [6.866, 24.121, 17.049], [5.645, 26.783, 17.003], [4.649, 29.259, 16.981], [3.417, 31.59, 17.003], [7.262, 28.991, 17.097], [6.06, 31.522, 17.112], [4.872, 33.997, 17.081], [3.669, 36.409, 17.086], [7.464, 34.048, 17.133], [6.235, 36.438, 17.054], [5.076, 38.861, 17.139], [3.856, 41.279, 17.066], [7.676, 38.884, 17.058], [6.47, 41.268, 17.087], [5.283, 43.752, 17.041], [4.082, 46.13, 17.105], [7.871, 43.691, 17.144], [6.668, 46.135, 17.074], [2.83, 20.078, 19.27], [5.425, 20.078, 19.27], [4.246, 22.529, 19.27], [3.066, 24.98, 19.27], [6.84, 22.529, 19.27], [5.661, 24.98, 19.27], [4.481, 27.431, 19.27], [3.302, 29.883, 19.27], [7.076, 27.431, 19.27], [5.896, 29.883, 19.27], [4.717, 32.334, 19.27], [3.538, 34.785, 19.27], [7.312, 32.334, 19.27], [6.132, 34.785, 19.27], [4.953, 37.236, 19.27], [3.774, 39.687, 19.27], [7.548, 37.236, 19.27], [6.368, 39.687, 19.27], [5.189, 42.138, 19.27], [4.01, 44.59, 19.27], [7.783, 42.138, 19.27], [6.604, 44.59, 19.27], [2.988, 23.346, 21.484], [5.582, 23.346, 21.484], [4.403, 25.797, 21.484], [3.223, 28.248, 21.484], [6.997, 25.797, 21.484], [5.818, 28.248, 21.484], [4.639, 30.7, 21.484], [3.459, 33.151, 21.484], [7.233, 30.7, 21.484], [6.054, 33.151, 21.484], [4.874, 35.602, 21.484], [3.695, 38.053, 21.484], [7.469, 35.602, 21.484], [6.29, 38.053, 21.484], [5.11, 40.504, 21.484], [3.931, 42.956, 21.484], [7.705, 40.504, 21.484], [6.526, 42.956, 21.484], [5.346, 45.407, 21.484], [4.167, 20.895, 21.484], [7.941, 45.407, 21.484], [6.761, 20.895, 21.484]]}, "structure_relaxed_by_DFT": {"cell_angstrom": [[5.189, 0.0, 0.0], [0.0, 26.963, 0.0], [0.0, 0.0, 26.984]], "elements": ["Ta", "Ta", "Ta", "Ta", "Ta", "Ta", "N", "N", "N", "N", "N", "N", "N", "N", "N", "N", "N", "N", "N", "N", "N", "N", "N", "N", "Ta", "Ta", "Ta", "Ta", "Ta", "Ta", "Ta", "Ta", "Ta", "Ta", "Ta", "Ta", "Ta", "Ta", "Ta", "Ta", "Ta", "Ta", "N", "N", "N", "N", "N", "N", "N", "N", "N", "N", "N", "N", "N", "N", "N", "N", "N", "N", "Ta", "Ta", "Ta", "Ta", "Ta", "Ta", "Ta", "Ta", "Ta", "Ta", "Ta", "Ta", "Ta", "Ta", "Ta", "Ta", "Ta", "Ta", "N", "N", "N", "N", "N", "N", "N", "N", "N", "N", "N", "N", "N", "N", "N", "N", "N", "N", "Ta", "Ta", "Ta", "Ta", "Ta", "Ta", "Ta", "Ta", "Ta", "Ta", "Ta", "Ta", "Ir", "Ir", "Ir", "Ir", "Ir", "Ir", "Ir", "Ir", "Ir", "Ir", "Ir", "Ir", "Ir", "Ir", "Ir", "Ir", "Ir", "Ir", "Ir", "Ir", "Ir", "Ir", "Ir", "Ir", "Ir", "Ir", "Ir", "Ir", "Ir", "Ir", "Ir", "Ir", "Ir", "Ir", "Ir", "Ir", "Ir", "Ir", "Ir", "Ir", "Ir", "Ir", "Ir", "Ir", "Ir", "Ir", "Ir", "Ir", "Ir", "Ir", "Ir", "Ir", "Ir", "Ir", "Ir", "Ir", "Ir", "Ir", "Ir", "Ir", "Ir", "Ir", "Ir", "Ir", "Ir", "Ir", "Ir", "Ir", "Ir", "Ir", "Ir", "Ir", "Ir", "Ir", "Ir", "Ir", "Ir", "Ir", "Ir", "Ir", "Ir", "Ir", "Ir", "Ir", "Ir", "Ir", "Ir", "Ir"], "positions_angstrom": [[5.189, 26.963, 5.5], [2.594, 4.494, 5.5], [5.189, 8.987, 5.5], [2.594, 13.481, 5.5], [5.189, 17.975, 5.5], [2.594, 22.469, 5.5], [1.933, -0.0, 5.515], [4.527, 4.494, 5.515], [1.933, 8.987, 5.515], [4.527, 13.481, 5.515], [1.933, 17.975, 5.515], [4.527, 22.469, 5.515], [1.628, 2.819, 5.515], [4.222, 7.313, 5.515], [1.628, 11.807, 5.515], [4.222, 16.301, 5.515], [1.628, 20.794, 5.515], [4.222, 25.288, 5.515], [4.222, 1.674, 5.515], [1.628, 6.168, 5.515], [4.222, 10.662, 5.515], [1.628, 15.155, 5.515], [4.222, 19.649, 5.515], [1.628, 24.143, 5.515], [5.189, 2.996, 6.701], [2.594, 7.49, 6.701], [5.189, 11.983, 6.701], [2.594, 16.477, 6.701], [5.189, 20.971, 6.701], [2.594, 25.465, 6.701], [2.594, 1.498, 6.701], [5.189, 5.992, 6.701], [2.594, 10.486, 6.701], [5.189, 14.979, 6.701], [2.594, 19.473, 6.701], [5.189, 23.967, 6.701], [0.0, 0.0, 8.281], [2.594, 4.494, 8.281], [0.0, 8.988, 8.281], [2.594, 13.481, 8.281], [0.0, 17.975, 8.281], [2.594, 22.469, 8.281], [2.038, 0.0, 8.281], [4.632, 4.494, 8.281], [2.038, 8.988, 8.281], [4.632, 13.481, 8.281], [2.038, 17.975, 8.281], [4.632, 22.469, 8.281], [1.576, 2.729, 8.281], [4.17, 7.223, 8.281], [1.576, 11.717, 8.281], [4.17, 16.21, 8.281], [1.576, 20.704, 8.281], [4.17, 25.198, 8.281], [4.17, 1.765, 8.281], [1.576, 6.259, 8.281], [4.17, 10.752, 8.281], [1.576, 15.246, 8.281], [4.17, 19.74, 8.281], [1.576, 24.234, 8.281], [-0.024, 2.98, 9.689], [2.568, 7.467, 9.712], [-0.01, 11.978, 9.72], [2.605, 16.493, 9.721], [0.026, 20.995, 9.711], [2.619, 25.478, 9.686], [2.576, 1.488, 9.684], [-0.03, 5.969, 9.706], [2.581, 10.471, 9.717], [0.007, 14.986, 9.72], [2.62, 19.496, 9.716], [0.032, 23.984, 9.69], [5.208, 26.989, 11.202], [2.533, 4.427, 11.245], [5.131, 8.924, 11.276], [2.579, 13.473, 11.283], [5.224, 18.023, 11.28], [2.672, 22.522, 11.249], [2.031, 26.954, 11.159], [4.579, 4.422, 11.165], [1.994, 8.939, 11.187], [4.633, 13.484, 11.196], [2.084, 18.026, 11.195], [4.707, 22.528, 11.165], [1.504, 2.693, 11.113], [4.102, 7.151, 11.183], [1.551, 11.689, 11.198], [4.19, 16.24, 11.199], [1.632, 20.757, 11.188], [4.232, 25.228, 11.143], [4.121, 1.738, 11.133], [1.508, 6.207, 11.18], [4.144, 10.728, 11.197], [1.594, 15.275, 11.199], [4.227, 19.808, 11.188], [1.645, 24.255, 11.115], [-0.085, 2.828, 12.625], [2.488, 7.38, 12.642], [-0.045, 11.963, 12.65], [2.618, 16.554, 12.652], [0.104, 21.116, 12.641], [2.677, 25.468, 12.576], [2.505, 1.486, 12.593], [5.081, 5.856, 12.608], [2.546, 10.404, 12.631], [5.209, 14.994, 12.636], [2.691, 19.571, 12.636], [5.32, 24.082, 12.594], [2.809, 22.805, 13.824], [5.406, 22.942, 14.842], [4.136, 25.207, 14.752], [3.753, 27.728, 14.624], [6.685, 25.802, 14.73], [6.236, 28.468, 14.735], [4.874, 31.032, 14.804], [3.671, 33.352, 14.796], [7.544, 31.153, 13.77], [6.267, 33.269, 14.845], [5.019, 35.736, 13.817], [3.811, 37.994, 14.839], [7.558, 35.736, 14.819], [6.416, 38.101, 14.818], [5.107, 40.453, 14.825], [3.978, 42.85, 14.83], [7.743, 40.403, 13.824], [6.545, 42.71, 14.829], [5.279, 45.098, 13.822], [4.103, 20.492, 14.826], [7.848, 45.176, 14.836], [6.743, 20.633, 14.833], [2.901, 21.66, 16.97], [5.499, 21.555, 17.103], [4.286, 23.988, 17.044], [3.093, 26.458, 16.993], [6.873, 24.129, 16.955], [5.705, 26.721, 17.014], [4.586, 29.168, 16.869], [3.405, 31.538, 16.969], [7.189, 29.01, 17.079], [6.021, 31.475, 17.066], [4.873, 33.97, 17.046], [3.661, 36.385, 17.045], [7.471, 34.01, 17.092], [6.237, 36.401, 17.02], [5.077, 38.832, 17.094], [3.855, 41.251, 17.03], [7.675, 38.852, 17.024], [6.462, 41.236, 17.047], [5.289, 43.716, 17.007], [4.074, 46.094, 17.054], [7.88, 43.67, 17.096], [6.662, 46.102, 17.039], [2.83, 20.067, 19.22], [5.424, 20.067, 19.22], [4.245, 22.518, 19.22], [3.065, 24.97, 19.22], [6.839, 22.518, 19.22], [5.66, 24.97, 19.22], [4.48, 27.421, 19.22], [3.301, 29.872, 19.22], [7.075, 27.421, 19.22], [5.896, 29.872, 19.22], [4.716, 32.323, 19.22], [3.537, 34.774, 19.22], [7.311, 32.323, 19.22], [6.132, 34.774, 19.22], [4.952, 37.225, 19.22], [3.773, 39.676, 19.22], [7.547, 37.225, 19.22], [6.368, 39.676, 19.22], [5.188, 42.128, 19.22], [4.009, 44.579, 19.22], [7.783, 42.128, 19.22], [6.603, 44.579, 19.22], [2.987, 23.336, 21.434], [5.581, 23.336, 21.434], [4.402, 25.787, 21.434], [3.223, 28.238, 21.434], [6.996, 25.787, 21.434], [5.817, 28.238, 21.434], [4.638, 30.689, 21.434], [3.458, 33.14, 21.434], [7.232, 30.689, 21.434], [6.053, 33.14, 21.434], [4.874, 35.591, 21.434], [3.694, 38.042, 21.434], [7.468, 35.591, 21.434], [6.289, 38.042, 21.434], [5.11, 40.494, 21.434], [3.93, 42.945, 21.434], [7.704, 40.494, 21.434], [6.525, 42.945, 21.434], [5.345, 45.396, 21.434], [4.166, 20.884, 21.434], [7.94, 45.396, 21.434], [6.76, 20.884, 21.434]]}, "work_of_adhesion_is_capped": "The calculated work to part is larger than the metal's own work of cohesion, so the work of adhesion is the latter. The work to part is the interface's, and a margin of under about 0.1 J/m² doesn't settle which would break first.", "notes_on_the_results": {"warnings": ["The first layer has been pulled out of shape. For 2 of its 22 Ir, the nearest atom of the film's other layers is 3.49 to 3.56 Å away, against 2.67 Å as it was laid. Parting the film just behind that layer wasn't calculated.", "By PET-MAD's energies of known phases, these two would react, by 0.18 eV an atom. This is their contact before any new phase has grown."]}, "run_times": ["search of a film's placings with PET-MAD (196 atoms): 169 s on 16 vCPUs (Intel Xeon).", "r²SCAN+rVV10 relaxation of a slab, 6 runs (88 to 196 atoms): 62 to 1,922 s each on 16 vCPUs (AMD EPYC, Intel Xeon)."]}